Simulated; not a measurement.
{"series": "on several surfaces: ZrCp(NMe₂)₃ binds at X–H and loses NMe₂ as HNMe₂", "what_changes": "the surface", "about": "These values are gathered from the members' own records, and the series may have further members that aren't given here. A pair of members is compared in the methods that have both. The methods disagree on it if two put it in opposite orders, each by more than any stated margin, and it's otherwise too close to tell if one is within that margin. Signs are counted likewise. A percentage is null where the mean size is within the margin. Agreement between methods doesn't show that they're right.", "quantities": [{"quantity": "the barrier from the lowest earlier minimum on the surface to the saddle, in eV"}, {"quantity": "the largest rise on the whole way from the reactants to the products, any desorption included, in eV"}, {"quantity": "the saddle's energy from the gas, in eV", "methods_and_checks": [{"for": ["AlN(10-10), with one NH₂ on each top Al and one H on each top N", "Ge(100)-(2×1), with one OH and one H on each dimer, and every OH on the same side of the row", "TiN(111), with a full layer of NH in the places of the next N", "amorphous HfO₂ with 6.7 OH per nm²", "amorphous Ta₂O₅ with 4.7 OH per nm²", "chlorinated α-Al₂O₃(0001), with 5.1 terminal Cl and 5.1 bridging OH per nm²", "hydroxylated anatase TiO₂(001), with 4.7 terminal OH per nm²", "hydroxylated bixbyite In₂O₃(111), with 3.4 bridging OH per nm²", "hydroxylated hexagonal La₂O₃(0001), with 10.0 OH per nm²", "hydroxylated monoclinic HfO₂(-111), with 2.3 terminal OH and 2.3 bridging OH per nm²", "hydroxylated monoclinic HfO₂(-111), with 2.3 terminal OH, 2.3 bridging OH and 2.3 H₂O per nm²", "hydroxylated monoclinic HfO₂(001), with 7.6 bridging OH per nm²", "hydroxylated monoclinic ZrO₂(-111), with 2.3 terminal OH, 2.3 bridging OH and 2.3 H₂O per nm²", "hydroxylated monoclinic ZrO₂(-111), with 4.5 bridging OH per nm²", "hydroxylated monoclinic ZrO₂(001), with 7.5 bridging OH per nm²", "hydroxylated wurtzite ZnO(0001), with 5.6 bridging OH per nm²", "hydroxylated wurtzite ZnO(10-10), with 3.0 terminal OH, 3.0 bridging OH and 3.0 H₂O per nm²", "hydroxylated α-Al₂O₃(0001), with 15.3 bridging OH per nm²", "hydroxylated α-Al₂O₃(0001), with 5.1 terminal OH and 5.1 bridging OH per nm²", "hydroxylated β-Ga₂O₃(010), with 5.8 terminal OH and 5.8 bridging OH per nm²", "α-cristobalite SiO₂(101) with 4.9 single silanols per nm²", "β-Si₃N₄(0001) with 6.0 NH₂ and 6.0 NH per nm²"], "about": "Plane-wave PAW DFT on slabs in the DFT code, with no zero-point terms. A learned potential proposed the structures, r²SCAN+rVV10 converged them, and any other method is a single point on those. This sort of step missed our check against measurements. Against 4 measured apparent activation energies, of silanes with silica's OH and of water with Al–CH₃, with zero-point terms added, r²SCAN+rVV10 was off by 0.27 eV on average (31% of their mean size), and too low in 2. On the same structures the error was 0.26 eV (30%) in HSE06-D3(BJ), 0.28 eV (33%) in rev-vdW-DF2, 0.48 eV (56%) in RPBE. Of 5 differences over 0.3 eV between those cases, r²SCAN+rVV10 had the right sign in 3, and was off by 0.45 eV (55%) on average. One reference was measured in supercritical CO₂, and one is our slope through two measured rates. No barrier of a metal precursor, or on a nitride, was checked. As a rough test of energies, one molecule's ligand exchanges in r²SCAN+rVV10 released this share of a whole cycle's measured heat, which includes the film's condensation: 72% for Al₂O₃. RPBE has no dispersion term, so can put a state that dispersion binds, as it does a large adsorbed molecule, far too high. The methods' agreement is therefore also counted without it."}, {"for": ["Ge(100)-(2×1), with one H on each dimer atom", "Si(100)-(2×1), with one H on each dimer atom", "Si₀.₅Ge₀.₅(100)-(2×1), with one H on each dimer atom"], "about": "Plane-wave PAW DFT on slabs in the DFT code, with no zero-point terms. A learned potential proposed the structures, r²SCAN+rVV10 converged them, and any other method is a single point on those. This sort of step hasn't been checked against measurements. Where 17 of our saddles' energies from the gas were set against experiments, mostly for small molecules on silicon and metals, r²SCAN+rVV10 was off by 0.38 eV on average (70% of their mean size), and too low in 16. On the same structures the error was 0.30 eV (55%) in rev-vdW-DF2, 0.28 eV (51%) in RPBE. RPBE has no dispersion term, so can put a state that dispersion binds, as it does a large adsorbed molecule, far too high. The methods' agreement is therefore also counted without it."}], "members": [{"member": "AlN(10-10), with one NH₂ on each top Al and one H on each top N", "note": "Its own record lists a doubt.", "r²SCAN+rVV10": -0.01, "HSE06-D3(BJ)": -0.02, "rev-vdW-DF2": 0.27, "RPBE": 2.59, "ωB97M-V": -0.04}, {"member": "Ge(100)-(2×1), with one H on each dimer atom", "note": "Its value was withheld."}, {"member": "Ge(100)-(2×1), with one OH and one H on each dimer, and every OH on the same side of the row", "note": "A path with no barrier was found."}, {"member": "Si(100)-(2×1), with one H on each dimer atom", "note": "Its own record lists a doubt.", "r²SCAN+rVV10": -0.13, "HSE06-D3(BJ)": -0.3, "rev-vdW-DF2": -0.1, "RPBE": 1.24, "ωB97M-V": -0.05}, {"member": "Si₀.₅Ge₀.₅(100)-(2×1), with one H on each dimer atom", "note": "Its own record lists a doubt.", "r²SCAN+rVV10": -0.15, "HSE06-D3(BJ)": -0.31, "rev-vdW-DF2": -0.11, "RPBE": 1.23, "ωB97M-V": -0.05}, {"member": "TiN(111), with a full layer of NH in the places of the next N", "note": "Its own record lists a doubt.", "r²SCAN+rVV10": 0.51, "rev-vdW-DF2": 0.78, "RPBE": 3.41}, {"member": "amorphous HfO₂ with 6.7 OH per nm²", "note": "Its own record lists a doubt. Its largest rise ends at a product far above its lowest. It lies at whichever site of one amorphous patch its own search chose, so a difference from another member can be that of their sites.", "r²SCAN+rVV10": -1.53, "HSE06-D3(BJ)": -1.5, "rev-vdW-DF2": -1.22, "RPBE": 0.93, "ωB97M-V": -1.41}, {"member": "amorphous Ta₂O₅ with 4.7 OH per nm²", "note": "A path with no barrier was found."}, {"member": "chlorinated α-Al₂O₃(0001), with 5.1 terminal Cl and 5.1 bridging OH per nm²", "note": "Its value was withheld."}, {"member": "hydroxylated anatase TiO₂(001), with 4.7 terminal OH per nm²", "note": "A path with no barrier was found."}, {"member": "hydroxylated bixbyite In₂O₃(111), with 3.4 bridging OH per nm²", "note": "Its own record lists a doubt. Its largest rise ends at a product far above its lowest.", "r²SCAN+rVV10": -1.67, "HSE06-D3(BJ)": -1.69, "rev-vdW-DF2": -1.2, "RPBE": 1.32}, {"member": "hydroxylated hexagonal La₂O₃(0001), with 10.0 OH per nm²", "note": "Its own record lists a doubt. Its largest rise ends at a product far above its lowest.", "r²SCAN+rVV10": -1.17, "HSE06-D3(BJ)": -1.37, "rev-vdW-DF2": -0.84, "RPBE": 1.35, "ωB97M-V": -1.12}, {"member": "hydroxylated monoclinic HfO₂(-111), with 2.3 terminal OH and 2.3 bridging OH per nm²", "note": "A path with no barrier was found."}, {"member": "hydroxylated monoclinic HfO₂(-111), with 2.3 terminal OH, 2.3 bridging OH and 2.3 H₂O per nm²", "note": "Its own record lists a doubt.", "r²SCAN+rVV10": -0.91, "HSE06-D3(BJ)": -1.04, "rev-vdW-DF2": -0.68, "RPBE": 0.74, "ωB97M-V": -0.99}, {"member": "hydroxylated monoclinic HfO₂(001), with 7.6 bridging OH per nm²", "note": "Its own record lists a doubt.", "r²SCAN+rVV10": -1.19, "HSE06-D3(BJ)": -1.27, "rev-vdW-DF2": -0.79, "RPBE": 1.67, "ωB97M-V": -1.28}, {"member": "hydroxylated monoclinic ZrO₂(-111), with 2.3 terminal OH, 2.3 bridging OH and 2.3 H₂O per nm²", "note": "Its own record lists a doubt.", "r²SCAN+rVV10": -0.9, "HSE06-D3(BJ)": -1.05, "rev-vdW-DF2": -0.7, "RPBE": 0.71, "ωB97M-V": -0.99}, {"member": "hydroxylated monoclinic ZrO₂(-111), with 4.5 bridging OH per nm²", "note": "Only a part of the step has a saddle."}, {"member": "hydroxylated monoclinic ZrO₂(001), with 7.5 bridging OH per nm²", "note": "Its own record lists a doubt.", "r²SCAN+rVV10": -1.27, "HSE06-D3(BJ)": -1.42, "rev-vdW-DF2": -0.85, "RPBE": 2.31, "ωB97M-V": -1.34}, {"member": "hydroxylated wurtzite ZnO(0001), with 5.6 bridging OH per nm²", "note": "Its own record lists a doubt. Its largest rise ends at a product far above its lowest.", "r²SCAN+rVV10": -2.05, "HSE06-D3(BJ)": -2.11, "rev-vdW-DF2": -1.63, "RPBE": 0.84}, {"member": "hydroxylated wurtzite ZnO(10-10), with 3.0 terminal OH, 3.0 bridging OH and 3.0 H₂O per nm²", "note": "Only a later part of the step has a saddle."}, {"member": "hydroxylated α-Al₂O₃(0001), with 15.3 bridging OH per nm²", "note": "Its own record lists a doubt.", "r²SCAN+rVV10": 0.07, "HSE06-D3(BJ)": 0.04, "rev-vdW-DF2": 0.24, "RPBE": 2.56, "ωB97M-V": 0.06}, {"member": "hydroxylated α-Al₂O₃(0001), with 5.1 terminal OH and 5.1 bridging OH per nm²", "note": "No saddle was found, and the barrier is unknown."}, {"member": "hydroxylated β-Ga₂O₃(010), with 5.8 terminal OH and 5.8 bridging OH per nm²", "note": "Its own record lists a doubt. Its largest rise ends at a product far above its lowest.", "r²SCAN+rVV10": -1.09, "HSE06-D3(BJ)": -1.01, "rev-vdW-DF2": -0.83, "RPBE": 1.46, "ωB97M-V": -0.96}, {"member": "α-cristobalite SiO₂(101) with 4.9 single silanols per nm²", "note": "Only a later part of the step has a saddle."}, {"member": "β-Si₃N₄(0001) with 6.0 NH₂ and 6.0 NH per nm²", "note": "Its own record lists a doubt.", "r²SCAN+rVV10": 0.15, "HSE06-D3(BJ)": 0.14, "rev-vdW-DF2": 0.38, "RPBE": 2.45, "ωB97M-V": 0.16}], "agreement": {"margin": 0.03, "all methods but RPBE": {"on_each_member's_sign": {"agree": 14, "disagree": 1}, "on_each_pair's_order": {"agree": 92, "disagree": 3, "too_close_to_tell": 10}}, "all methods": {"on_each_member's_sign": {"agree": 3, "disagree": 12}, "on_each_pair's_order": {"agree": 66, "disagree": 32, "too_close_to_tell": 7}}, "rev-vdW-DF2 against r²SCAN+rVV10": {"on_each_member's_sign": {"agree": 14, "disagree": 0, "too_close_to_tell": 1}, "on_each_pair's_order": {"agree": 96, "disagree": 1, "too_close_to_tell": 8}, "mean_difference": 0.271, "mean_absolute_difference_as_percent_of_the_mean_size": 31.7, "mean_absolute_difference_in_changes_between_members_as_percent_of_their_mean_size": 16.7}, "HSE06-D3(BJ) against r²SCAN+rVV10": {"on_each_member's_sign": {"agree": 13, "disagree": 0, "too_close_to_tell": 1}, "on_each_pair's_order": {"agree": 86, "disagree": 1, "too_close_to_tell": 4}, "mean_difference": -0.0757, "mean_absolute_difference_as_percent_of_the_mean_size": 10.4, "mean_absolute_difference_in_changes_between_members_as_percent_of_their_mean_size": 12.1}, "ωB97M-V against r²SCAN+rVV10": {"on_each_member's_sign": {"agree": 11, "disagree": 0, "too_close_to_tell": 1}, "on_each_pair's_order": {"agree": 59, "disagree": 0, "too_close_to_tell": 7}, "mean_difference": 0.01, "mean_absolute_difference_as_percent_of_the_mean_size": 10.0, "mean_absolute_difference_in_changes_between_members_as_percent_of_their_mean_size": 14.1}, "RPBE against r²SCAN+rVV10": {"on_each_member's_sign": {"agree": 3, "disagree": 11, "too_close_to_tell": 1}, "on_each_pair's_order": {"agree": 69, "disagree": 31, "too_close_to_tell": 5}, "mean_difference": 2.41, "mean_absolute_difference_as_percent_of_the_mean_size": 282.4, "mean_absolute_difference_in_changes_between_members_as_percent_of_their_mean_size": 81.5}}}, {"quantity": "the adsorption energy, in eV", "methods_and_checks": [{"for": ["AlN(10-10), with one NH₂ on each top Al and one H on each top N", "Ge(100)-(2×1), with one OH and one H on each dimer, and every OH on the same side of the row", "TiN(111), with a full layer of NH in the places of the next N", "amorphous HfO₂ with 6.7 OH per nm²", "amorphous Ta₂O₅ with 4.7 OH per nm²", "hydroxylated anatase TiO₂(001), with 4.7 terminal OH per nm²", "hydroxylated bixbyite In₂O₃(111), with 3.4 bridging OH per nm²", "hydroxylated hexagonal La₂O₃(0001), with 10.0 OH per nm²", "hydroxylated monoclinic HfO₂(-111), with 2.3 terminal OH and 2.3 bridging OH per nm²", "hydroxylated monoclinic HfO₂(-111), with 2.3 terminal OH, 2.3 bridging OH and 2.3 H₂O per nm²", "hydroxylated monoclinic HfO₂(001), with 7.6 bridging OH per nm²", "hydroxylated monoclinic ZrO₂(-111), with 2.3 terminal OH, 2.3 bridging OH and 2.3 H₂O per nm²", "hydroxylated monoclinic ZrO₂(-111), with 4.5 bridging OH per nm²", "hydroxylated monoclinic ZrO₂(001), with 7.5 bridging OH per nm²", "hydroxylated wurtzite ZnO(0001), with 5.6 bridging OH per nm²", "hydroxylated wurtzite ZnO(10-10), with 3.0 terminal OH, 3.0 bridging OH and 3.0 H₂O per nm²", "hydroxylated α-Al₂O₃(0001), with 15.3 bridging OH per nm²", "hydroxylated α-Al₂O₃(0001), with 5.1 terminal OH and 5.1 bridging OH per nm²", "hydroxylated β-Ga₂O₃(010), with 5.8 terminal OH and 5.8 bridging OH per nm²", "α-cristobalite SiO₂(101) with 4.9 single silanols per nm²", "β-Si₃N₄(0001) with 6.0 NH₂ and 6.0 NH per nm²"], "about": "Plane-wave PAW DFT on slabs in the DFT code, with no zero-point terms. A learned potential proposed the structures, r²SCAN+rVV10 converged them, and any other method is a single point on those. This sort of step missed our check against measurements. Against 4 measured apparent activation energies, of silanes with silica's OH and of water with Al–CH₃, with zero-point terms added, r²SCAN+rVV10 was off by 0.27 eV on average (31% of their mean size), and too low in 2. On the same structures the error was 0.26 eV (30%) in HSE06-D3(BJ), 0.28 eV (33%) in rev-vdW-DF2, 0.48 eV (56%) in RPBE. Of 5 differences over 0.3 eV between those cases, r²SCAN+rVV10 had the right sign in 3, and was off by 0.45 eV (55%) on average. One reference was measured in supercritical CO₂, and one is our slope through two measured rates. No barrier of a metal precursor, or on a nitride, was checked. As a rough test of energies, one molecule's ligand exchanges in r²SCAN+rVV10 released this share of a whole cycle's measured heat, which includes the film's condensation: 72% for Al₂O₃. RPBE has no dispersion term, so can put a state that dispersion binds, as it does a large adsorbed molecule, far too high. The methods' agreement is therefore also counted without it."}, {"for": ["Ge(100)-(2×1), with one H on each dimer atom", "Si(100)-(2×1), with one H on each dimer atom", "Si₀.₅Ge₀.₅(100)-(2×1), with one H on each dimer atom"], "about": "Plane-wave PAW DFT on slabs in the DFT code, with no zero-point terms. A learned potential proposed the structures, r²SCAN+rVV10 converged them, and any other method is a single point on those. This sort of step hasn't been checked against measurements. Where 17 of our saddles' energies from the gas were set against experiments, mostly for small molecules on silicon and metals, r²SCAN+rVV10 was off by 0.38 eV on average (70% of their mean size), and too low in 16. On the same structures the error was 0.30 eV (55%) in rev-vdW-DF2, 0.28 eV (51%) in RPBE. RPBE has no dispersion term, so can put a state that dispersion binds, as it does a large adsorbed molecule, far too high. The methods' agreement is therefore also counted without it."}], "members": [{"member": "AlN(10-10), with one NH₂ on each top Al and one H on each top N", "note": "Its own record lists a doubt.", "r²SCAN+rVV10": -0.94, "HSE06-D3(BJ)": -0.99, "rev-vdW-DF2": -0.79, "RPBE": 0.56, "ωB97M-V": -1.03}, {"member": "Ge(100)-(2×1), with one H on each dimer atom", "note": "Its own record lists a doubt.", "r²SCAN+rVV10": -0.67, "HSE06-D3(BJ)": -0.83, "rev-vdW-DF2": -0.58, "RPBE": 0.63, "ωB97M-V": -0.8}, {"member": "Ge(100)-(2×1), with one OH and one H on each dimer, and every OH on the same side of the row", "r²SCAN+rVV10": -1.06, "HSE06-D3(BJ)": -1.1, "rev-vdW-DF2": -0.98, "RPBE": 0.41, "ωB97M-V": -1.01}, {"member": "Si(100)-(2×1), with one H on each dimer atom", "note": "Its own record lists a doubt.", "r²SCAN+rVV10": -0.67, "HSE06-D3(BJ)": -0.81, "rev-vdW-DF2": -0.65, "RPBE": 0.51, "ωB97M-V": -0.81}, {"member": "Si₀.₅Ge₀.₅(100)-(2×1), with one H on each dimer atom", "note": "Its own record lists a doubt.", "r²SCAN+rVV10": -0.67, "HSE06-D3(BJ)": -0.81, "rev-vdW-DF2": -0.62, "RPBE": 0.5, "ωB97M-V": -0.8}, {"member": "TiN(111), with a full layer of NH in the places of the next N", "note": "Its own record lists a doubt.", "r²SCAN+rVV10": -0.96, "rev-vdW-DF2": -0.81, "RPBE": 0.7}, {"member": "amorphous HfO₂ with 6.7 OH per nm²", "note": "Its own record lists a doubt. In its adsorbed state a bond of the surface's own has already changed. Its largest rise ends at a product far above its lowest. It lies at whichever site of one amorphous patch its own search chose, so a difference from another member can be that of their sites.", "r²SCAN+rVV10": -1.63, "HSE06-D3(BJ)": -1.65, "rev-vdW-DF2": -1.3, "RPBE": 0.75, "ωB97M-V": -1.65}, {"member": "amorphous Ta₂O₅ with 4.7 OH per nm²", "note": "It lies at whichever site of one amorphous patch its own search chose, so a difference from another member can be that of their sites.", "r²SCAN+rVV10": -1.52, "HSE06-D3(BJ)": -1.66, "rev-vdW-DF2": -1.31, "RPBE": 0.24, "ωB97M-V": -1.5}, {"member": "hydroxylated anatase TiO₂(001), with 4.7 terminal OH per nm²", "r²SCAN+rVV10": -1.16, "HSE06-D3(BJ)": -1.27, "rev-vdW-DF2": -0.8, "RPBE": 1.31}, {"member": "hydroxylated bixbyite In₂O₃(111), with 3.4 bridging OH per nm²", "note": "Its own record lists a doubt. In its adsorbed state a bond of the surface's own has already changed. Its largest rise ends at a product far above its lowest.", "r²SCAN+rVV10": -1.71, "HSE06-D3(BJ)": -1.76, "rev-vdW-DF2": -1.21, "RPBE": 1.33}, {"member": "hydroxylated hexagonal La₂O₃(0001), with 10.0 OH per nm²", "note": "Its own record lists a doubt. In its adsorbed state a bond of the surface's own has already changed. Its largest rise ends at a product far above its lowest.", "r²SCAN+rVV10": -1.44, "HSE06-D3(BJ)": -1.65, "rev-vdW-DF2": -1.12, "RPBE": 1.06, "ωB97M-V": -1.42}, {"member": "hydroxylated monoclinic HfO₂(-111), with 2.3 terminal OH and 2.3 bridging OH per nm²", "note": "Its own record lists a doubt. Its largest rise ends at a product far above its lowest.", "r²SCAN+rVV10": -1.49, "HSE06-D3(BJ)": -1.62, "rev-vdW-DF2": -1.0, "RPBE": 1.66, "ωB97M-V": -1.58}, {"member": "hydroxylated monoclinic HfO₂(-111), with 2.3 terminal OH, 2.3 bridging OH and 2.3 H₂O per nm²", "note": "Its own record lists a doubt.", "r²SCAN+rVV10": -1.1, "HSE06-D3(BJ)": -1.25, "rev-vdW-DF2": -0.88, "RPBE": 0.57, "ωB97M-V": -1.15}, {"member": "hydroxylated monoclinic HfO₂(001), with 7.6 bridging OH per nm²", "note": "Its own record lists a doubt.", "r²SCAN+rVV10": -1.41, "HSE06-D3(BJ)": -1.57, "rev-vdW-DF2": -0.89, "RPBE": 2.13, "ωB97M-V": -1.55}, {"member": "hydroxylated monoclinic ZrO₂(-111), with 2.3 terminal OH, 2.3 bridging OH and 2.3 H₂O per nm²", "note": "Its own record lists a doubt.", "r²SCAN+rVV10": -1.1, "HSE06-D3(BJ)": -1.25, "rev-vdW-DF2": -0.89, "RPBE": 0.57, "ωB97M-V": -1.15}, {"member": "hydroxylated monoclinic ZrO₂(-111), with 4.5 bridging OH per nm²", "note": "Its own record lists a doubt. Its largest rise ends at a product far above its lowest. Its barrier is out of a deeper well, in which a bond has already changed.", "r²SCAN+rVV10": -1.42, "HSE06-D3(BJ)": -1.61, "rev-vdW-DF2": -1.03, "RPBE": 1.26, "ωB97M-V": -1.57}, {"member": "hydroxylated monoclinic ZrO₂(001), with 7.5 bridging OH per nm²", "note": "Its own record lists a doubt.", "r²SCAN+rVV10": -1.38, "HSE06-D3(BJ)": -1.56, "rev-vdW-DF2": -0.95, "RPBE": 2.13, "ωB97M-V": -1.53}, {"member": "hydroxylated wurtzite ZnO(0001), with 5.6 bridging OH per nm²", "note": "Its own record lists a doubt. Its largest rise ends at a product far above its lowest.", "r²SCAN+rVV10": -2.37, "HSE06-D3(BJ)": -2.47, "rev-vdW-DF2": -1.93, "RPBE": 0.45}, {"member": "hydroxylated wurtzite ZnO(10-10), with 3.0 terminal OH, 3.0 bridging OH and 3.0 H₂O per nm²", "note": "Its own record lists a doubt. Its path starts with one bond already parted, for which no saddle was located. Its barrier is out of a deeper well, in which a bond has already changed.", "r²SCAN+rVV10": -1.13, "HSE06-D3(BJ)": -1.03, "rev-vdW-DF2": -0.77, "RPBE": 1.44}, {"member": "hydroxylated α-Al₂O₃(0001), with 15.3 bridging OH per nm²", "note": "Its own record lists a doubt.", "r²SCAN+rVV10": -1.04, "HSE06-D3(BJ)": -1.16, "rev-vdW-DF2": -0.86, "RPBE": 0.78, "ωB97M-V": -1.15}, {"member": "hydroxylated α-Al₂O₃(0001), with 5.1 terminal OH and 5.1 bridging OH per nm²", "note": "Its own record lists a doubt.", "r²SCAN+rVV10": -1.75, "HSE06-D3(BJ)": -1.71, "rev-vdW-DF2": -1.35, "RPBE": 1.23, "ωB97M-V": -1.83}, {"member": "hydroxylated β-Ga₂O₃(010), with 5.8 terminal OH and 5.8 bridging OH per nm²", "note": "Its own record lists a doubt. Its largest rise ends at a product far above its lowest.", "r²SCAN+rVV10": -1.28, "HSE06-D3(BJ)": -1.28, "rev-vdW-DF2": -1.1, "RPBE": 0.43, "ωB97M-V": -1.27}, {"member": "α-cristobalite SiO₂(101) with 4.9 single silanols per nm²", "note": "Its own record lists a doubt. Its path starts with one bond already parted, for which no saddle was located. Its barrier is out of a deeper well, in which a bond has already changed.", "r²SCAN+rVV10": -1.15, "HSE06-D3(BJ)": -1.18, "rev-vdW-DF2": -1.01, "RPBE": 0.32, "ωB97M-V": -1.11}, {"member": "β-Si₃N₄(0001) with 6.0 NH₂ and 6.0 NH per nm²", "note": "Its own record lists a doubt.", "r²SCAN+rVV10": -0.93, "HSE06-D3(BJ)": -0.97, "rev-vdW-DF2": -0.79, "RPBE": 0.51, "ωB97M-V": -0.96}], "agreement": {"margin": 0.03, "all methods but RPBE": {"on_each_member's_sign": {"agree": 24, "disagree": 0}, "on_each_pair's_order": {"agree": 205, "disagree": 31, "too_close_to_tell": 40}}, "all methods": {"on_each_member's_sign": {"agree": 0, "disagree": 24}, "on_each_pair's_order": {"agree": 78, "disagree": 165, "too_close_to_tell": 33}}, "rev-vdW-DF2 against r²SCAN+rVV10": {"on_each_member's_sign": {"agree": 24, "disagree": 0}, "on_each_pair's_order": {"agree": 221, "disagree": 19, "too_close_to_tell": 36}, "mean_difference": 0.265, "mean_absolute_difference_as_percent_of_the_mean_size": 21.2, "mean_absolute_difference_in_changes_between_members_as_percent_of_their_mean_size": 40.8}, "HSE06-D3(BJ) against r²SCAN+rVV10": {"on_each_member's_sign": {"agree": 23, "disagree": 0}, "on_each_pair's_order": {"agree": 220, "disagree": 5, "too_close_to_tell": 28}, "mean_difference": -0.0943, "mean_absolute_difference_as_percent_of_the_mean_size": 8.4, "mean_absolute_difference_in_changes_between_members_as_percent_of_their_mean_size": 20.2}, "ωB97M-V against r²SCAN+rVV10": {"on_each_member's_sign": {"agree": 19, "disagree": 0}, "on_each_pair's_order": {"agree": 148, "disagree": 6, "too_close_to_tell": 17}, "mean_difference": -0.0642, "mean_absolute_difference_as_percent_of_the_mean_size": 6.6, "mean_absolute_difference_in_changes_between_members_as_percent_of_their_mean_size": 21.2}, "RPBE against r²SCAN+rVV10": {"on_each_member's_sign": {"agree": 0, "disagree": 24}, "on_each_pair's_order": {"agree": 97, "disagree": 152, "too_close_to_tell": 27}, "mean_difference": 2.14, "mean_absolute_difference_as_percent_of_the_mean_size": 171.6, "mean_absolute_difference_in_changes_between_members_as_percent_of_their_mean_size": 198.0}}}, {"quantity": "the reaction energy, in eV", "methods_and_checks": [{"for": ["AlN(10-10), with one NH₂ on each top Al and one H on each top N", "Ge(100)-(2×1), with one OH and one H on each dimer, and every OH on the same side of the row", "TiN(111), with a full layer of NH in the places of the next N", "amorphous HfO₂ with 6.7 OH per nm²", "amorphous Ta₂O₅ with 4.7 OH per nm²", "chlorinated α-Al₂O₃(0001), with 5.1 terminal Cl and 5.1 bridging OH per nm²", "hydroxylated anatase TiO₂(001), with 4.7 terminal OH per nm²", "hydroxylated bixbyite In₂O₃(111), with 3.4 bridging OH per nm²", "hydroxylated hexagonal La₂O₃(0001), with 10.0 OH per nm²", "hydroxylated monoclinic HfO₂(-111), with 2.3 terminal OH and 2.3 bridging OH per nm²", "hydroxylated monoclinic HfO₂(-111), with 2.3 terminal OH, 2.3 bridging OH and 2.3 H₂O per nm²", "hydroxylated monoclinic HfO₂(001), with 7.6 bridging OH per nm²", "hydroxylated monoclinic ZrO₂(-111), with 2.3 terminal OH, 2.3 bridging OH and 2.3 H₂O per nm²", "hydroxylated monoclinic ZrO₂(-111), with 4.5 bridging OH per nm²", "hydroxylated monoclinic ZrO₂(001), with 7.5 bridging OH per nm²", "hydroxylated wurtzite ZnO(0001), with 5.6 bridging OH per nm²", "hydroxylated wurtzite ZnO(10-10), with 3.0 terminal OH, 3.0 bridging OH and 3.0 H₂O per nm²", "hydroxylated α-Al₂O₃(0001), with 15.3 bridging OH per nm²", "hydroxylated α-Al₂O₃(0001), with 5.1 terminal OH and 5.1 bridging OH per nm²", "hydroxylated β-Ga₂O₃(010), with 5.8 terminal OH and 5.8 bridging OH per nm²", "α-cristobalite SiO₂(101) with 4.9 single silanols per nm²", "β-Si₃N₄(0001) with 6.0 NH₂ and 6.0 NH per nm²"], "about": "Plane-wave PAW DFT on slabs in the DFT code, with no zero-point terms. A learned potential proposed the structures, r²SCAN+rVV10 converged them, and any other method is a single point on those. This sort of step missed our check against measurements. Against 4 measured apparent activation energies, of silanes with silica's OH and of water with Al–CH₃, with zero-point terms added, r²SCAN+rVV10 was off by 0.27 eV on average (31% of their mean size), and too low in 2. On the same structures the error was 0.26 eV (30%) in HSE06-D3(BJ), 0.28 eV (33%) in rev-vdW-DF2, 0.48 eV (56%) in RPBE. Of 5 differences over 0.3 eV between those cases, r²SCAN+rVV10 had the right sign in 3, and was off by 0.45 eV (55%) on average. One reference was measured in supercritical CO₂, and one is our slope through two measured rates. No barrier of a metal precursor, or on a nitride, was checked. As a rough test of energies, one molecule's ligand exchanges in r²SCAN+rVV10 released this share of a whole cycle's measured heat, which includes the film's condensation: 72% for Al₂O₃. RPBE has no dispersion term, so can put a state that dispersion binds, as it does a large adsorbed molecule, far too high. The methods' agreement is therefore also counted without it."}, {"for": ["Ge(100)-(2×1), with one H on each dimer atom", "Si(100)-(2×1), with one H on each dimer atom", "Si₀.₅Ge₀.₅(100)-(2×1), with one H on each dimer atom"], "about": "Plane-wave PAW DFT on slabs in the DFT code, with no zero-point terms. A learned potential proposed the structures, r²SCAN+rVV10 converged them, and any other method is a single point on those. This sort of step hasn't been checked against measurements. Where 17 of our saddles' energies from the gas were set against experiments, mostly for small molecules on silicon and metals, r²SCAN+rVV10 was off by 0.38 eV on average (70% of their mean size), and too low in 16. On the same structures the error was 0.30 eV (55%) in rev-vdW-DF2, 0.28 eV (51%) in RPBE. RPBE has no dispersion term, so can put a state that dispersion binds, as it does a large adsorbed molecule, far too high. The methods' agreement is therefore also counted without it."}], "members": [{"member": "AlN(10-10), with one NH₂ on each top Al and one H on each top N", "note": "Its own record lists a doubt. In RPBE another of its products lies lower.", "r²SCAN+rVV10": -0.57, "HSE06-D3(BJ)": -0.75, "rev-vdW-DF2": -0.38, "RPBE": 0.9, "ωB97M-V": -0.73}, {"member": "Ge(100)-(2×1), with one H on each dimer atom", "note": "Its own record lists a doubt.", "r²SCAN+rVV10": -0.64, "HSE06-D3(BJ)": -0.94, "rev-vdW-DF2": -0.6, "RPBE": 0.28, "ωB97M-V": -0.74}, {"member": "Ge(100)-(2×1), with one OH and one H on each dimer, and every OH on the same side of the row", "r²SCAN+rVV10": -1.65, "HSE06-D3(BJ)": -1.78, "rev-vdW-DF2": -1.53, "RPBE": -0.75, "ωB97M-V": -1.71}, {"member": "Si(100)-(2×1), with one H on each dimer atom", "note": "Its own record lists a doubt.", "r²SCAN+rVV10": -0.24, "HSE06-D3(BJ)": -0.57, "rev-vdW-DF2": -0.22, "RPBE": 0.68, "ωB97M-V": -0.38}, {"member": "Si₀.₅Ge₀.₅(100)-(2×1), with one H on each dimer atom", "note": "Its own record lists a doubt.", "r²SCAN+rVV10": -0.28, "HSE06-D3(BJ)": -0.61, "rev-vdW-DF2": -0.25, "RPBE": 0.63, "ωB97M-V": -0.39}, {"member": "TiN(111), with a full layer of NH in the places of the next N", "note": "Its own record lists a doubt.", "r²SCAN+rVV10": -0.57, "rev-vdW-DF2": -0.36, "RPBE": 1.21}, {"member": "amorphous HfO₂ with 6.7 OH per nm²", "note": "Its own record lists a doubt. In RPBE another of its products lies lower. Its largest rise ends at a product far above its lowest. It lies at whichever site of one amorphous patch its own search chose, so a difference from another member can be that of their sites.", "r²SCAN+rVV10": -2.0, "HSE06-D3(BJ)": -2.11, "rev-vdW-DF2": -1.61, "RPBE": -0.06, "ωB97M-V": -2.15}, {"member": "amorphous Ta₂O₅ with 4.7 OH per nm²", "note": "In RPBE another of its products lies lower. It lies at whichever site of one amorphous patch its own search chose, so a difference from another member can be that of their sites.", "r²SCAN+rVV10": -1.99, "HSE06-D3(BJ)": -2.13, "rev-vdW-DF2": -1.77, "RPBE": -1.02, "ωB97M-V": -2.04}, {"member": "chlorinated α-Al₂O₃(0001), with 5.1 terminal Cl and 5.1 bridging OH per nm²", "note": "Its value was withheld."}, {"member": "hydroxylated anatase TiO₂(001), with 4.7 terminal OH per nm²", "r²SCAN+rVV10": -1.87, "HSE06-D3(BJ)": -2.04, "rev-vdW-DF2": -1.68, "RPBE": -0.79}, {"member": "hydroxylated bixbyite In₂O₃(111), with 3.4 bridging OH per nm²", "note": "Its own record lists a doubt. Its largest rise ends at a product far above its lowest.", "r²SCAN+rVV10": -2.0, "HSE06-D3(BJ)": -2.12, "rev-vdW-DF2": -1.48, "RPBE": 0.22}, {"member": "hydroxylated hexagonal La₂O₃(0001), with 10.0 OH per nm²", "note": "Its own record lists a doubt. Its largest rise ends at a product far above its lowest.", "r²SCAN+rVV10": -1.93, "HSE06-D3(BJ)": -2.2, "rev-vdW-DF2": -1.63, "RPBE": -0.11, "ωB97M-V": -2.0}, {"member": "hydroxylated monoclinic HfO₂(-111), with 2.3 terminal OH and 2.3 bridging OH per nm²", "note": "Its own record lists a doubt. Its largest rise ends at a product far above its lowest.", "r²SCAN+rVV10": -3.24, "HSE06-D3(BJ)": -3.43, "rev-vdW-DF2": -2.69, "RPBE": -0.53, "ωB97M-V": -3.46}, {"member": "hydroxylated monoclinic HfO₂(-111), with 2.3 terminal OH, 2.3 bridging OH and 2.3 H₂O per nm²", "note": "Its own record lists a doubt. In RPBE another of its products lies lower.", "r²SCAN+rVV10": -1.72, "HSE06-D3(BJ)": -1.9, "rev-vdW-DF2": -1.41, "RPBE": -0.14, "ωB97M-V": -1.89}, {"member": "hydroxylated monoclinic HfO₂(001), with 7.6 bridging OH per nm²", "note": "Its own record lists a doubt.", "r²SCAN+rVV10": -2.49, "HSE06-D3(BJ)": -2.61, "rev-vdW-DF2": -1.99, "RPBE": 0.52, "ωB97M-V": -2.82}, {"member": "hydroxylated monoclinic ZrO₂(-111), with 2.3 terminal OH, 2.3 bridging OH and 2.3 H₂O per nm²", "note": "Its own record lists a doubt. In RPBE another of its products lies lower.", "r²SCAN+rVV10": -1.69, "HSE06-D3(BJ)": -1.89, "rev-vdW-DF2": -1.39, "RPBE": -0.14, "ωB97M-V": -1.86}, {"member": "hydroxylated monoclinic ZrO₂(-111), with 4.5 bridging OH per nm²", "note": "Its own record lists a doubt. Its largest rise ends at a product far above its lowest. Its barrier is out of a deeper well, in which a bond has already changed.", "r²SCAN+rVV10": -2.87, "HSE06-D3(BJ)": -3.24, "rev-vdW-DF2": -2.42, "RPBE": -0.51, "ωB97M-V": -3.09}, {"member": "hydroxylated monoclinic ZrO₂(001), with 7.5 bridging OH per nm²", "note": "Its own record lists a doubt.", "r²SCAN+rVV10": -2.36, "HSE06-D3(BJ)": -2.53, "rev-vdW-DF2": -1.93, "RPBE": 0.26, "ωB97M-V": -2.63}, {"member": "hydroxylated wurtzite ZnO(0001), with 5.6 bridging OH per nm²", "note": "Its own record lists a doubt. Its largest rise ends at a product far above its lowest.", "r²SCAN+rVV10": -3.23, "HSE06-D3(BJ)": -3.37, "rev-vdW-DF2": -2.8, "RPBE": -1.02}, {"member": "hydroxylated wurtzite ZnO(10-10), with 3.0 terminal OH, 3.0 bridging OH and 3.0 H₂O per nm²", "note": "Its own record lists a doubt. Its barrier is out of a deeper well, in which a bond has already changed.", "r²SCAN+rVV10": -1.73, "HSE06-D3(BJ)": -1.73, "rev-vdW-DF2": -1.42, "RPBE": -0.28}, {"member": "hydroxylated α-Al₂O₃(0001), with 15.3 bridging OH per nm²", "note": "Its own record lists a doubt.", "r²SCAN+rVV10": -1.34, "HSE06-D3(BJ)": -1.55, "rev-vdW-DF2": -1.09, "RPBE": 0.82, "ωB97M-V": -1.54}, {"member": "hydroxylated α-Al₂O₃(0001), with 5.1 terminal OH and 5.1 bridging OH per nm²", "note": "Its own record lists a doubt.", "r²SCAN+rVV10": -1.82, "HSE06-D3(BJ)": -1.96, "rev-vdW-DF2": -1.6, "RPBE": -0.83, "ωB97M-V": -1.9}, {"member": "hydroxylated β-Ga₂O₃(010), with 5.8 terminal OH and 5.8 bridging OH per nm²", "note": "Its own record lists a doubt. In RPBE another of its products lies lower. Its largest rise ends at a product far above its lowest.", "r²SCAN+rVV10": -2.05, "HSE06-D3(BJ)": -1.98, "rev-vdW-DF2": -1.57, "RPBE": 0.49, "ωB97M-V": -2.25}, {"member": "α-cristobalite SiO₂(101) with 4.9 single silanols per nm²", "note": "Its own record lists a doubt. In RPBE another of its products lies lower. Its barrier is out of a deeper well, in which a bond has already changed.", "r²SCAN+rVV10": -1.83, "HSE06-D3(BJ)": -1.93, "rev-vdW-DF2": -1.69, "RPBE": -0.89, "ωB97M-V": -1.87}, {"member": "β-Si₃N₄(0001) with 6.0 NH₂ and 6.0 NH per nm²", "note": "Its own record lists a doubt.", "r²SCAN+rVV10": -0.53, "HSE06-D3(BJ)": -0.71, "rev-vdW-DF2": -0.37, "RPBE": 0.66, "ωB97M-V": -0.66}], "agreement": {"margin": 0.03, "all methods but RPBE": {"on_each_member's_sign": {"agree": 24, "disagree": 0}, "on_each_pair's_order": {"agree": 236, "disagree": 23, "too_close_to_tell": 17}}, "all methods": {"on_each_member's_sign": {"agree": 13, "disagree": 11}, "on_each_pair's_order": {"agree": 171, "disagree": 87, "too_close_to_tell": 18}}, "rev-vdW-DF2 against r²SCAN+rVV10": {"on_each_member's_sign": {"agree": 24, "disagree": 0}, "on_each_pair's_order": {"agree": 242, "disagree": 17, "too_close_to_tell": 17}, "mean_difference": 0.282, "mean_absolute_difference_as_percent_of_the_mean_size": 16.6, "mean_absolute_difference_in_changes_between_members_as_percent_of_their_mean_size": 19.2}, "HSE06-D3(BJ) against r²SCAN+rVV10": {"on_each_member's_sign": {"agree": 23, "disagree": 0}, "on_each_pair's_order": {"agree": 234, "disagree": 10, "too_close_to_tell": 9}, "mean_difference": -0.174, "mean_absolute_difference_as_percent_of_the_mean_size": 10.4, "mean_absolute_difference_in_changes_between_members_as_percent_of_their_mean_size": 11.8}, "ωB97M-V against r²SCAN+rVV10": {"on_each_member's_sign": {"agree": 19, "disagree": 0}, "on_each_pair's_order": {"agree": 163, "disagree": 0, "too_close_to_tell": 8}, "mean_difference": -0.151, "mean_absolute_difference_as_percent_of_the_mean_size": 9.2, "mean_absolute_difference_in_changes_between_members_as_percent_of_their_mean_size": 9.2}, "RPBE against r²SCAN+rVV10": {"on_each_member's_sign": {"agree": 13, "disagree": 11}, "on_each_pair's_order": {"agree": 178, "disagree": 82, "too_close_to_tell": 16}, "mean_difference": 1.68, "mean_absolute_difference_as_percent_of_the_mean_size": 99.0, "mean_absolute_difference_in_changes_between_members_as_percent_of_their_mean_size": 80.4}}}]}